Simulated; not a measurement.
{"subject": "Diffusion of one W adatom on two layers of pseudomorphic Ir on Ru(0001)", "series": ["Adatoms on two layers of pseudomorphic Ir on Ru(0001), in which the adatom changes", "W adatoms on Ru(0001), with a pseudomorphic cap beneath them, in which the cap changes"], "substrate": "The cell has Ir₃₂Ru₄₈ and one adatom, in 10.79 × 10.79 Å at 60°, and is 24.0 Å high. It was cut from the hcp crystal (a = 2.697 Å in r²SCAN+rVV10, and r²SCAN+rVV10's c/a of 1.577), with close-packed rows along x, and its lowest 32 atoms are held. The added element's arrangement is a chosen model, begun on the sites that continue the metal's own stacking, and wasn't compared with others, such as mixed, clustered or misfitted ones. The clean slab was relaxed in each semilocal method, also from one random shake, which found nothing lower by over 0.02 eV. No other reconstruction was tried, whatever the real face does.", "method": {"r²SCAN+rVV10": "Plane-wave PAW in the DFT code, with a cutoff of 570 eV (the middle of a smooth one), 3 × 3 k-points centred on Γ, Gaussian smearing of 0.15 eV extrapolated to zero, and a dipole correction. Sites and saddles were run without spin, unless a test of each found a lower magnetic state. Each site and saddle is converged to 0.03 eV/Å on DFT's own forces, and each saddle's DFT curvature along its path is negative or nearly zero, unless a doubt says otherwise. Forces had an SCF tolerance of 1e-6 eV an atom, which is looser than the default. Each energy had the default, and the program's search for lower electronic states.", "PBEsol": "Converged in the same way at its own lattice constant (-0.2%), with a cutoff of 420 eV. Its points began at r²SCAN+rVV10's, and it had no search of its own for other sites or paths.", "RPBE": "Converged in the same way at its own lattice constant (+1.4%), with a cutoff of 420 eV. Its points began at r²SCAN+rVV10's, and it had no search of its own for other sites or paths.", "search": "The learned potential PET-MAD-S v1.6.0 and then PET-OMAD-S v1.0.0, corrected to this case's 13 r²SCAN+rVV10 points, proposed the structures. From 6 unlike places it found 2 sites and traced 2 paths between sites, and 4 exchanges with one surface atom, of which DFT followed the lowest if it came within about 0.6 eV of the hops. Every energy here is DFT's, but which sites a saddle joins, and the stability of each point in other directions, rest on that corrected potential. An exchange that DFT didn't follow can still end far below the adatom's lowest site.", "left_out": "The energies have no zero-point or thermal part, and no spin–orbit coupling. The cell is neutral, and the surface has no defects but those named."}, "known_errors": ["No measurement on a strained, capped, alloyed or partly covered metal was compared. Against 87 measured barriers on flat faces, mostly of metals, r²SCAN+rVV10's median error is 26% (0.08 eV), more often too high than too low, which misses our mark of 20%. Between cases that share an adatom or a substrate and differ by over 0.1 eV, it has the right order in 169 of 186 pairs, with a mean error of 47% of the mean difference. The measurements have errors too, and those of different laboratories sometimes differ severalfold. On the 67 that all three have, the median errors are 25% in r²SCAN+rVV10, 26% in PBEsol and 19% in RPBE.", "Against 26 measured adsorption energies of metal atoms, nearly all on metals, r²SCAN+rVV10's median error is 26% (0.53 eV; always guessing the measured median gives 15%), and it binds too strongly in 21. That misses our mark of 10%.", "A harder search from other starts, begun on another potential, was made for 24 random cases of this sort. It changed none of 31 barriers by over 0.03 eV, and 2 more had a value in only one of the searches. Rearranged structures are only met by chance, and it met one over 0.1 eV below the usual search's lowest in 1 of those cases. In one its lowest site was 1.6 eV (20%) higher.", "In 15 random cases on flat metals, two more layers with a finer k-mesh and more vacuum changed barriers by a mean of 0.01 eV (2% of their mean size) and at most 0.03 eV, and adsorption energies by a mean of 0.04 eV (1% or less of their mean size) and at most 0.14 eV. In 1 case the larger cell gave no barrier. In one more the two cells' lowest sites were unlike structures, 2.8 eV apart.", "In 11 random cases on flat metals, a wider cell changed barriers by a mean of 0.01 eV (3% of their mean size) and at most 0.07 eV, and adsorption energies by a mean of 0.04 eV (1% of their mean size) and at most 0.11 eV. In one more the two cells' lowest sites were unlike structures, 1.1 eV apart."], "meanings": "An adsorption energy is from the clean slab and the free atom, and is negative where the atom binds. A barrier for hopping is the highest saddle on the lowest route that was found from the adatom's lowest site to a copy of it, less that site's energy. A structure counts as rearranged, and not as a site, if an atom of the slab has left its place, or if the adatom lies over 2 Å below where it would touch the slab from above (by covalent radii).", "doubts": ["Some of these results are doubtful; see the notes after them."], "energies_eV": {"barrier for hopping, in the easiest direction": {"r²SCAN+rVV10": 0.692, "PBEsol": 0.701, "RPBE": 0.671}, "adsorption energy": {"r²SCAN+rVV10": -7.163, "PBEsol": -7.819, "RPBE": -6.609}}, "agreement_between_methods": ["The barrier for hopping spans 0.030 eV among these 3 methods, or 4% of their mean size.", "The adsorption energy spans 1.210 eV among these 3 methods, or 17% of their mean size.", "They agree on the sign of each energy that more than one of them gives."], "rates_per_second": {"about": "At 25, 100, 250 and 400 °C, for crossing one copy of that saddle from the site that its barrier counts from, by transition-state theory with no tunnelling or recrossing. Every method takes r²SCAN+rVV10's prefactors, which treat the adatom alone, on a held slab, as a quantum harmonic oscillator. The prefactors haven't been checked against measurements, and an error of 0.1 eV in a barrier changes a rate 49-fold at 25 °C and 5.6-fold at 400 °C.", "hopping, in the easiest direction": {"prefactor": "3.2e12, 3.2e12, 3.1e12, 3.1e12 (from vibrations of 3.7, 3.7 and 6.4 THz at the site, and 4.4 and 6.3 THz across the saddle)", "r²SCAN+rVV10": "6.4e0, 1.4e3, 6.8e5, 2.1e7", "PBEsol": "4.5e0, 1.1e3, 5.6e5, 1.8e7", "RPBE": "1.4e1, 2.7e3, 1.1e6, 3.0e7", "fastest_over_slowest": "3.2, 2.5, 1.9, 1.7"}}, "routes_in_r²SCAN+rVV10": {"barrier for hopping, in the easiest direction": "Routes of this height span the whole plane. On the corrected potential one of them has 2 moves, of 1.6 and 1.6 Å, and advances by (-1.4, -2.3) Å."}, "sites_and_saddles_in_r²SCAN+rVV10": {"lowest site": {"place": "an hcp hollow (above an atom of the second layer)", "nearest_neighbours_A": "1 Ir at 2.33, 2 Ir at 2.34", "height_over_the_clean_slab's_outermost_atom_A": 1.74, "most_displaced_atom_of_the_slab": "Ir, by 0.19 Å", "adatom's_Bader_charge_e": 0.88, "adatom's_Hirshfeld_moment_muB": 0.0, "change_in_the_work_function_eV": -1.1, "atoms_around_the_adatom_A": "W 0.00 0.00 0.00; Ir 0.00 -1.69 -1.61; Ir -1.47 0.85 -1.61; Ir 1.46 0.85 -1.61; Ir 2.73 -1.57 -1.74; Ir -2.73 -1.57 -1.74; Ir 0.00 3.15 -1.74; Ir 0.00 0.00 -3.90"}, "saddle of the hop": {"energy_over_the_lowest_site_eV": 0.692, "place": "a bridge", "nearest_neighbours_A": "2 Ir at 2.28, 1 Ir at 2.69", "height_over_the_clean_slab's_outermost_atom_A": 1.72, "most_displaced_atom_of_the_slab": "Ir, by 0.23 Å", "adatom's_Bader_charge_e": 0.87, "adatom's_Hirshfeld_moment_muB": 0.0, "change_in_the_work_function_eV": -1.05, "adatom's_rough_share_of_the_motion_along_the_path": 0.86, "atoms_around_the_adatom_A": "W 0.00 0.00 0.00; Ir -0.74 1.36 -1.67; Ir 0.81 -1.32 -1.68; Ir -1.94 -1.12 -1.49; Ir 2.06 1.19 -1.57; Ir -0.62 -3.53 -1.71; Ir -3.37 1.23 -1.71; Ir 0.73 0.42 -3.89; Ir 3.46 -1.15 -1.73; Ir 0.73 3.58 -1.73"}, "other site 1": {"energy_over_the_lowest_site_eV": 0.246, "place": "an fcc hollow (above no atom of the second layer)", "nearest_neighbours_A": "3 Ir at 2.33", "height_over_the_clean_slab's_outermost_atom_A": 1.79, "most_displaced_atom_of_the_slab": "Ir, by 0.23 Å", "adatom's_Bader_charge_e": 0.88, "adatom's_Hirshfeld_moment_muB": 0.0, "change_in_the_work_function_eV": -1.08, "atoms_around_the_adatom_A": "W 0.00 0.00 0.00; Ir -1.46 -0.85 -1.60; Ir 0.00 1.69 -1.60; Ir 1.46 -0.85 -1.60; Ir -2.74 1.58 -1.78; Ir 2.74 1.58 -1.78; Ir 0.00 -3.16 -1.78"}}, "clean_surface": {"work_function_eV": {"r²SCAN+rVV10": 5.75, "PBEsol": 5.72, "RPBE": 5.44}, "top_layer's_d_band_centre_from_the_Fermi_level_eV": {"r²SCAN+rVV10": {"Ir": -2.33}}}, "free_atom": {"moment_muB": {"r²SCAN+rVV10": 6.0, "PBEsol": 6.0, "RPBE": 6.0}, "note": "Each is that method's lowest state, while the real atom has 4 unpaired electrons (by ASE's table)."}, "notes_on_the_results": {"doubts": ["For the lowest site, saddle of the hop, other site 1 and clean slab, the program warned in r²SCAN+rVV10 that it couldn't rule out a lower magnetic state."]}, "run_times": ["r²SCAN+rVV10 relaxation of a bulk metal in the DFT code (2 atoms): 12 s on 8 vCPUs (AMD EPYC).", "r²SCAN+rVV10 relaxation of a clean slab (80 atoms): 1,285 s on 16 vCPUs (AMD EPYC).", "search for sites and paths on the learned potential PET-MAD-S v1.6.0 (81 atoms): 156 s on 8 vCPUs (Intel Xeon).", "r²SCAN+rVV10 single points that steer the search in the DFT code, 3 runs (81 atoms): 113 to 610 s each on 16 vCPUs (AMD EPYC 9755, Intel Xeon 6975P-C).", "search for sites and paths on the learned potential PET-OMAD-S v1.0.0, corrected to the DFT points so far, 2 runs (81 atoms): 100 to 133 s each on 8 vCPUs (AMD EPYC, Intel Xeon).", "r²SCAN+rVV10 points that settle a minimum, and its search for lower states, in the DFT code, 2 runs (81 atoms): 2,604 to 3,020 s each on 16 vCPUs (AMD EPYC).", "r²SCAN+rVV10 points that settle a saddle, and its search for lower states, in the DFT code (81 atoms): 2,220 s on 16 vCPUs (AMD EPYC).", "r²SCAN+rVV10 single point of a clean slab, with the search for lower states, in the DFT code (80 atoms): 1,677 s on 16 vCPUs (AMD EPYC).", "r²SCAN+rVV10 states of a free atom in the DFT code (1 atoms): 43 s on 8 vCPUs (AMD EPYC).", "r²SCAN+rVV10 single points for the adatom's vibrations in the DFT code, 2 runs (81 atoms): 413 to 695 s each on 16 vCPUs (AMD EPYC, AMD EPYC 9755).", "PBEsol relaxation of a bulk metal in the DFT code (2 atoms): 8 s on 8 vCPUs (AMD EPYC).", "PBEsol relaxation of a clean slab, 2 runs (80 atoms): 23 to 272 s each on 16 vCPUs (AMD EPYC).", "PBEsol single point of a clean slab, with the search for lower states, in the DFT code (80 atoms): 392 s on 16 vCPUs (Intel Xeon).", "PBEsol states of a free atom in the DFT code (1 atoms): 13 s on 8 vCPUs (AMD EPYC).", "PBEsol points that settle a minimum, and its search for lower states, in the DFT code, 2 runs (81 atoms): 328 to 367 s each on 16 vCPUs (AMD EPYC, Intel Xeon).", "PBEsol points that settle a saddle, and its search for lower states, in the DFT code (81 atoms): 583 s on 16 vCPUs (Intel Xeon).", "RPBE relaxation of a bulk metal in the DFT code (2 atoms): 8 s on 8 vCPUs (AMD EPYC).", "RPBE relaxation of a clean slab, 2 runs (80 atoms): 25 to 384 s each on 16 vCPUs (AMD EPYC).", "RPBE single point of a clean slab, with the search for lower states, in the DFT code (80 atoms): 441 s on 16 vCPUs (AMD EPYC).", "RPBE states of a free atom in the DFT code (1 atoms): 13 s on 8 vCPUs (AMD EPYC).", "RPBE points that settle a minimum, and its search for lower states, in the DFT code, 2 runs (81 atoms): 418 to 688 s each on 16 vCPUs (AMD EPYC, Intel Xeon).", "RPBE points that settle a saddle, and its search for lower states, in the DFT code (81 atoms): 455 s on 16 vCPUs (AMD EPYC)."]}